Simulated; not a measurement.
{"formula": "SrBiGaO5", "space_group": "C2/c", "property": "phonon spectrum", "method": {"name": "harmonic phonons by finite displacements in r²SCAN", "program": "Our DFT code for the forces and phonopy 4.13 for the interpolation, with our own scripts for the force constants and sums", "known_error": "In our tests of r²SCAN, 11 of 136 crystals with a measured structure had an imaginary mode, and in 7 crystals whose lowest mode was at 20i to 73i cm⁻¹, VASP's lay within 9 cm⁻¹ of it."}, "notes": ["The LO–TO splitting is from Born charges and ε∞ found by perturbation theory in our DFT code with r²SCAN.", "The zone's boundary is listed only where a wave doubles the cell.", "A negative frequency is an imaginary one.", "Wavevectors q are in the reciprocal axes of the conventional cell. After ≡ comes the shortest equivalent one.", "The vibrations are calculated without spin–orbit coupling, which can shift them with such heavy atoms.", "The remaining notes are on the crystal's structure and ground state.", "The gap in r²SCAN is typically 20 to 30% too narrow, by our tests."], "caution": "Some of these results are doubtful; see the notes after them.", "values": {"has_imaginary_modes": true, "most_imaginary_frequency_cm-1": -13, "most_imaginary_at": "q = (0, 2/3, 0)", "highest_frequency_cm-1": 729, "optical_frequencies_at_gamma_cm-1": [35, 39, 76, 103, 109, 123, 142, 142, 164, 171, 183, 185, 190, 203, 205, 211, 219, 225, 239, 251, 251, 264, 281, 326, 339, 357, 372, 374, 388, 413, 420, 421, 448, 459, 461, 564, 576, 587, 602, 613, 620, 675, 707, 711, 726], "frequencies_at_zone_boundary_cm-1": {"q = (1, 0, 0) ≡ (0, 1, 0)": [-2, 38, 67, 76, 101, 104, 105, 124, 125, 134, 156, 156, 159, 162, 179, 180, 208, 212, 221, 223, 232, 247, 259, 266, 279, 284, 306, 326, 355, 368, 379, 382, 424, 439, 443, 449, 472, 482, 556, 600, 601, 610, 644, 675, 701, 705, 708, 716], "q = (1/2, 1/2, 0)": [26, 50, 51, 72, 86, 98, 112, 118, 134, 138, 151, 152, 154, 159, 180, 186, 199, 202, 211, 227, 238, 252, 256, 268, 270, 285, 316, 318, 347, 375, 380, 398, 415, 423, 441, 444, 470, 485, 579, 586, 593, 617, 631, 673, 682, 701, 712, 729], "q = (1/2, 1/2, 1/2)": [31, 45, 74, 76, 88, 97, 108, 113, 134, 144, 148, 148, 161, 175, 183, 183, 196, 204, 206, 223, 229, 249, 267, 267, 275, 288, 288, 326, 357, 362, 390, 394, 411, 426, 444, 451, 467, 482, 577, 585, 598, 607, 632, 645, 694, 706, 719, 728], "q = (0, 0, 1/2)": [42, 42, 59, 59, 79, 79, 103, 103, 145, 145, 151, 151, 171, 171, 180, 180, 203, 203, 211, 211, 239, 239, 250, 250, 312, 312, 322, 322, 377, 377, 380, 380, 411, 411, 433, 433, 464, 464, 579, 579, 601, 601, 634, 634, 706, 706, 726, 726], "q = (1, 0, 1/2) ≡ (0, 1, 1/2)": [45, 45, 91, 91, 93, 93, 123, 123, 130, 130, 147, 147, 157, 157, 173, 173, 214, 214, 226, 226, 247, 247, 264, 264, 280, 280, 316, 316, 354, 354, 382, 382, 428, 428, 445, 445, 475, 475, 591, 591, 609, 609, 637, 637, 704, 704, 719, 719]}, "dispersion_cm-1": {"(ζ, 0, 0)": {"ζ = 0": [0, 0, 0, 35, 41, 76, 103, 109, 123, 142, 145, 169, 171, 183, 186, 190, 203, 205, 217, 219, 225, 239, 251, 251, 281, 314, 326, 339, 358, 372, 374, 388, 413, 421, 448, 457, 459, 461, 564, 576, 602, 610, 613, 667, 693, 707, 711, 726], "ζ = 1/2*": [34, 41, 56, 69, 76, 108, 110, 118, 128, 139, 149, 150, 163, 167, 177, 191, 200, 211, 213, 222, 225, 250, 258, 259, 268, 291, 320, 323, 347, 365, 390, 391, 416, 423, 441, 442, 478, 479, 573, 602, 608, 610, 615, 670, 690, 696, 712, 728], "ζ = 1": [-2, 38, 67, 76, 101, 104, 105, 124, 125, 134, 156, 156, 159, 162, 179, 180, 208, 212, 221, 223, 232, 247, 259, 266, 279, 284, 306, 326, 355, 368, 379, 382, 424, 439, 443, 449, 472, 482, 556, 600, 601, 610, 644, 675, 701, 705, 708, 716]}, "(0, ζ, 0)": {"ζ = 0": [0, 0, 0, 35, 39, 76, 103, 109, 123, 141, 142, 164, 171, 183, 185, 190, 203, 205, 211, 225, 227, 239, 251, 264, 271, 281, 326, 343, 357, 374, 388, 391, 420, 421, 438, 448, 459, 484, 564, 576, 587, 602, 620, 675, 697, 707, 711, 726], "ζ = 1/2*": [-19, 33, 46, 57, 95, 96, 102, 118, 121, 133, 142, 151, 156, 174, 182, 196, 208, 208, 210, 222, 227, 257, 257, 268, 269, 282, 321, 327, 355, 376, 378, 387, 423, 433, 442, 449, 464, 483, 560, 580, 601, 616, 622, 675, 697, 707, 712, 722], "ζ = 1": [-2, 38, 67, 76, 101, 104, 105, 124, 125, 134, 156, 156, 159, 162, 179, 180, 208, 212, 221, 223, 232, 247, 259, 266, 279, 284, 306, 326, 355, 368, 379, 382, 424, 439, 443, 449, 472, 482, 556, 600, 601, 610, 644, 675, 701, 705, 708, 716]}, "(0, 0, ζ)": {"ζ = 0": [0, 0, 0, 35, 51, 76, 103, 109, 123, 142, 144, 171, 172, 183, 186, 190, 203, 205, 219, 220, 225, 239, 251, 251, 281, 317, 326, 339, 372, 374, 380, 388, 413, 420, 421, 448, 459, 461, 564, 576, 587, 602, 613, 670, 707, 711, 719, 726], "ζ = 1/4*": [21, 36, 45, 50, 63, 88, 90, 104, 138, 144, 147, 159, 168, 182, 183, 190, 200, 204, 214, 216, 231, 240, 250, 251, 291, 319, 324, 332, 373, 376, 379, 386, 412, 413, 427, 442, 461, 464, 570, 586, 588, 602, 615, 661, 707, 707, 723, 726], "ζ = 1/2": [42, 42, 59, 59, 79, 79, 103, 103, 145, 145, 151, 151, 171, 171, 180, 180, 203, 203, 211, 211, 239, 239, 250, 250, 312, 312, 322, 322, 377, 377, 380, 380, 411, 411, 433, 433, 464, 464, 579, 579, 601, 601, 634, 634, 706, 706, 726, 726]}}, "density_of_states": {"bin_width_cm-1": 40, "percent_of_modes": [2, 6, 8, 10, 8, 9, 8, 5, 4, 6, 5, 6, 1, 0, 5, 5, 2, 6, 2], "percent_imaginary": 0.1}, "mean_frequency_cm-1": null, "zero_point_energy_meV_per_atom": null, "vibrational_entropy_J_per_K_mol_atoms": null, "isochoric_heat_capacity_J_per_K_mol_atoms": null}, "structure": {"cell": {"a": 7.015, "b": 9.51, "c": 7.6, "beta": 114.2}, "sites": [["Sr", "4e", 0, 0.3388, 0.25], ["Bi", "4a", 0, 0, 0], ["Ga", "4e", 0, 0.6887, 0.25], ["O", "4e", 0, 0.083, 0.25], ["O", "8f", 0.1067, 0.2041, 0.6089], ["O", "8f", 0.1869, 0.4383, 0.9207]], "relaxed_in": "r²SCAN", "starting_structure": "a calculated one from the Alexandria database"}, "ground_state": {"method": "r²SCAN", "program": "our DFT code", "energy_above_hull_meV_per_atom": 10, "magnetic_order": "none"}, "notes_on_the_results": {"notes": ["The force constants are from frozen waves at 6 distinct wavevectors, on a superlattice that is at least 11 Å across. One more wave was calculated, where the interpolation was imaginary.", "There are imaginary modes at 2 of the 7 wavevectors that were calculated. The lowest calculated mode is 13i cm⁻¹ at q = (0, 2/3, 0). It has 82% of its kinetic energy on Sr, and moves the atoms mostly along c. Sr moves furthest. So the crystal would probably distort at 0 K, unless zero-point motion prevents it. Heat can make such a structure stable, which harmonic phonons can't show.", "The optical frequencies at Γ are without the shift of the longitudinal modes, which takes none above the highest.", "The sums over the modes don't count as values, since they need every mode to be real. With every imaginary mode taken as a real one of the same size, the sums over the zone give a mean frequency of 325 cm⁻¹, a zero-point energy of 60.4 meV per atom, and at 298 K an entropy of 23.0 and a heat capacity of 19.7 J/(K·mol of atoms). The lowest gap in the spectrum runs from 398 to 408 cm⁻¹.", "The dispersion's lines are in the reciprocal axes of the conventional cell, and run from Γ up to the wave that doubles the primitive cell. A point with * is interpolated, which is least sure for the lowest branches, and can make a real mode imaginary. At ζ = 0 the longitudinal modes have their shift for that direction. A mode with * that lies below the lowest calculated one may be the interpolation's own error. Here the interpolation may well make the lowest modes too soft."]}, "run_times": {"this_property": ["Our DFT code, r²SCAN single point, 2 runs (16 atoms): 19 s (128 k-points) and 24 s (120 k-points) on 4 vCPUs (AMD EPYC).", "Our DFT code, r²SCAN single point, 150 runs: from 10 s (16 atoms, 128 k-points) to 53 s (48 atoms, 40 k-points) on 16 vCPUs (AMD EPYC), summing to 66 min.", "Our DFT code, r²SCAN DFPT permittivity and Born charges with their ground state (16 atoms, 84 k-points, further k-points of its own for the field's response): 46 s on 16 vCPUs (AMD EPYC).", "phonopy, phonon spectrum and thermal properties from given force constants (16 atoms): 13 s on 4 vCPUs (Intel Xeon).", "phonopy, phonon density of states from given force constants (16 atoms): 4 s on 4 vCPUs (Intel Xeon).", "phonopy, phonon dispersion from given force constants (16 atoms): 1 s on 4 vCPUs (Intel Xeon).", "Together these used 18 vCPU-hours."]}}